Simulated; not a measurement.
{"formula": "Cd4Te3S", "space_group": "Pmm2", "property": "electric field gradients and quadrupole couplings", "method": {"name": "r²SCAN+rVV10", "program": "dft", "known_error": "In our tests on 74 crystals, 83 quadrupole couplings of various elements lay typically 10% from the measured ones, and within 25% four times in five, though small ones can be far off."}, "notes": ["The gradients are for atoms at rest. Vzz is the tensor's principal value of largest size. A coupling is the size of eQVzz/h, for the isotope's tabulated quadrupole moment Q (Stone, IAEA, INDC(NDS)-0833, 2021). A site's number counts its element's sites in the structure's order.", "Spin–orbit coupling is left out, which can move the gradients at and beside Te. In our tests it moved some heavy elements' by next to nothing, and Bi's in Bi₂Se₃ by over half.", "The remaining notes are on the crystal's structure and ground state.", "Without spin–orbit coupling, a narrow gap in r²SCAN+rVV10 of a compound of Sb, Te, Hg or Tl can be too wide as well as too narrow.", "With spin–orbit coupling a gap in r²SCAN+rVV10 is usually too narrow, so it needn't be nearer the real one than the gap without."], "caution": "Some of these results are doubtful; see the notes after them.", "structure": {"cell": {"a": 4.493, "b": 9.017, "c": 6.305}, "sites": [["Cd", "1a", 0, 0, 0], ["Cd", "1b", 0, 0.5, 0.0561], ["Cd", "2h", 0.5, 0.2697, 0.4989], ["Te", "1c", 0.5, 0, 0.2673], ["Te", "2g", 0, 0.2628, 0.7653], ["S", "1d", 0.5, 0.5, 0.2623]], "relaxed_in": "r²SCAN+rVV10", "starting_structure": "a calculated one, made by putting other elements into a structure from the Materials Project or the Crystallography Open Database and relaxing it with the learned potential PET-OMat"}, "values": {"sites": {"Cd1": {"Vzz_1e21_V_per_m2": -0.83, "asymmetry": 0.36}, "Cd2": {"Vzz_1e21_V_per_m2": -2.15, "asymmetry": 0.12}, "Cd3": {"Vzz_1e21_V_per_m2": -2.13, "asymmetry": 0.48}, "Te1": {"Vzz_1e21_V_per_m2": 6.26, "asymmetry": 0.16}, "Te2": {"Vzz_1e21_V_per_m2": 5.02, "asymmetry": 0.22}, "S": {"Vzz_1e21_V_per_m2": -2.47, "asymmetry": 0.97, "isotope": "33S", "quadrupole_coupling_size_MHz": 4.14, "highest_NQR_line_MHz": 2.37}}}, "ground_state": {"method": "r²SCAN+rVV10", "program": "dft", "energy_above_hull_meV_per_atom": 21, "magnetic_order": "none"}, "notes_on_the_results": {"notes": ["By Löwdin's projections, S's p orbital along the axis of Vzz holds 1.76 electrons, and the two across it 1.73 each on average. These counts move charge from anions to cations, so they compare only between sites with like neighbours, and to about 0.03 electron. In our tests an imbalance of under 0.2 electron followed the gradient poorly.", "Where the asymmetry is near 1, Vzz's sign and axis say little.", "The remaining notes are on the crystal's structure and ground state.", "Another structure of this formula, one from Alexandria in space group Pmn2_1, lies 7 meV per atom below the crystal."]}, "run_times": {"this_property": ["r²SCAN+rVV10 single point with electric field gradients (8 atoms, 140 k-points): 24 s on 4 vCPUs (AMD EPYC).", "r²SCAN+rVV10 single point (8 atoms, 140 k-points): 29 s on 4 vCPUs (AMD EPYC).", "Together these used 3.5 vCPU-minutes."]}}